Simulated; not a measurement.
{"formula": "Tl3DySc2S6", "space_group": "C2/m", "property": "band gap", "method": {"name": "HSE06, without phonons or spin–orbit coupling, but for the values that name the coupling", "program": "our DFT code", "known_error": "In our tests on six semiconductors with 4f electrons in the core, HSE06's gap was narrower than the measured one, mostly an edge of absorption, by 0.35 eV on average and by up to 0.6."}, "notes": ["Real 4f levels can lie within the gap, and absorb light below it.", "Coordinates of k are in the reciprocal axes of the conventional cell.", "The remaining notes are on the crystal's structure and ground state.", "Dy is calculated as trivalent, with its 4f electrons held in the core, so their moment and levels are left out. Its PAW file is pslibrary's, regenerated with an added f projector that was set by agreement with VASP.", "The ground state's values with spin–orbit coupling are our DFT code's without it, plus the changes that VASP finds in r²SCAN, since our DFT code can't add it with our PAW files that hold 4f electrons in the core."], "caution": "The crystal's structure or ground state is in some doubt; see the notes after the results.", "values": {"band_gap_eV": 1.54, "gap_type": "indirect", "valence_top_at": "zone-boundary point k = (0, 0, 0.5)", "conduction_bottom_at": "zone-boundary point k = (0, 1, 0)", "least_direct_gap_eV": 2.24, "least_direct_gap_at": "zone-boundary point k = (0, 0, 0.5)", "band_gap_with_spin_orbit_eV": 1.44, "least_direct_gap_with_spin_orbit_eV": 2.06}, "structure": {"cell": {"a": 6.701, "b": 11.6, "c": 7.808, "beta": 106.65}, "sites": [["Tl", "2a", 0, 0, 0], ["Tl", "4g", 0, 0.3358, 0], ["Dy", "2d", 0, 0.5, 0.5], ["Sc", "4h", 0, 0.1666, 0.5], ["S", "4i", 0.2169, 0, 0.6897], ["S", "8j", 0.2375, 0.3267, 0.6927]], "relaxed_in": "r²SCAN", "starting_structure": "a calculated one from the Alexandria database"}, "ground_state": {"method": "r²SCAN", "program": "our DFT code", "energy_above_hull_meV_per_atom": 8, "band_gap_eV": 1.29, "band_gap_with_spin_orbit_eV": 1.18, "magnetic_order_without_4f_moments": "none"}, "notes_on_the_results": {"notes": ["The gap with spin–orbit coupling is HSE06's, less the 0.10 eV that the coupling takes from the gap in VASP's r²SCAN on this structure. That is only an estimate, and may be too wide, since VASP's band edges weren't searched for. The least direct gap with it is estimated in the same way. The coupling can't be added in our DFT code, since our PAW files with 4f electrons in the core are only scalar-relativistic.", "The remaining notes are on the crystal's structure and ground state.", "The ground state's band edges weren't searched for again with spin–orbit coupling, so its gap with that may be too wide."]}, "run_times": {"this_property": ["Our DFT code, HSE06 single point with band energies (12 atoms, 48 k-points, bands at 3 k-points): 3.8 min on 16 vCPUs (Intel Xeon)."]}}